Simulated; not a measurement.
{"formula": "NdScO3", "space_group": "Pnma", "property": "the band gap in the modified Becke–Johnson potential, a semilocal stand-in for a hybrid", "method": {"name": "the mBJ potential, starting from the crystal as relaxed in r²SCAN", "program": "VASP 6.6.1", "run_in": "mBJ", "in_general": "Tran and Blaha's potential (2009) is made for gaps. It is self-consistent on the ground state's structure and magnetic order, without spin–orbit coupling. In our tests against measured gaps, it erred by 0.2 eV without bias for 29 common s–p semiconductors, where r²SCAN was 0.55 too low. mBJ averaged 0.7 too low for wide-gap insulators, 0.4 for empty d shells and 1.3 for copper(I). Open d shells can be far off. VASP gives the potential and its levels, and our own scripts find the band edges.", "caveats": ["The authors of mBJ fitted its two parameters to the measured band gaps of 23 solids, and this crystal may have been among them.", "Our PAW files hold the 4f electrons of Nd in the core, as those of a trivalent ion, so its 4f moments and levels are left out unless a method treats that shell by name."]}, "values": {"band_gap_in_mBJ_in_eV": 5.35, "excess_of_the_least_direct_gap_over_the_band_gap_in_mBJ_in_eV": 0}, "structure": {"cell": {"a": 5.8, "b": 8.02, "c": 5.579}, "sites": [["Nd", "4c", 0.0562, 0.25, 0.4844], ["Sc", "4a", 0, 0, 0], ["O", "4c", 0.4602, 0.25, 0.6081], ["O", "8d", 0.2002, 0.5572, 0.6991]], "relaxed_in": "r²SCAN", "starting_structure": "a measured one from the Crystallography Open Database"}, "notes_on_the_results": {"notes": ["Band gap in mBJ, by VASP, on the structure that r²SCAN gave: 5.35 eV, direct, at Γ.", "The potential's strength c, which follows from the cell's mean of |∇ρ|/ρ, is 1.39. Becke and Johnson's own potential has c = 1.", "Band gap in r²SCAN itself, by our DFT code in the ground state: 4.92 eV, direct, at Γ."]}, "run_times": {"this_calculation": ["VASP, mBJ ground state and band-edge search (20 atoms, 36 k-points): 10 min on 16 vCPUs (AMD EPYC)."]}}